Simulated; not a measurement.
{"formula": "Ni5Sb(PO4)6", "space_group": "R3", "property": "Bader charges", "method": {"name": "r²SCAN+U (U = 2.4 eV on Ni), with Bader's analysis of the density", "program": "our DFT code", "known_error": "In our tests on over 100 crystals, our DFT code's and VASP's mean charges of an element differed by 0.01 e in the median, and by about 0.3 e at most, in perchlorates, where our DFT code's match a calculation with all the electrons."}, "notes": ["Sites are numbered by element in the order of the structure's list, and are given only where an element's atoms differ by 0.05 e or more.", "A Bader charge is not an oxidation state: in a salt it's usually smaller, and in an alloy it also counts how the atoms share the space.", "Our own script averages the atoms' charges, and gives any maximum of the density on a bond between two like atoms of a non-metal or metalloid to those atoms.", "The values leave out spin–orbit coupling.", "The remaining notes are on the crystal's structure and ground state.", "In our tests on oxides of divalent Mn or Ni, the gap in r²SCAN with a U was mostly too narrow, by up to 1.8 eV.", "r²SCAN+U can choose the wrong magnetic order, or give one to a crystal that really has none."], "caution": "The crystal's structure or ground state is in some doubt; see the notes after the results.", "values": {"mean_charges_e": {"Ni": 1.51, "Sb": 3.25, "P": 3.89, "O": -1.42}, "charges_of_unlike_sites_e": {"Ni1": 1.46, "Ni2": 1.52, "Ni3": 1.54, "Ni4": 1.47, "Ni5": 1.53, "O1": -1.46, "O2": -1.45, "O3": -1.3, "O4": -1.48, "O5": -1.44, "O6": -1.33, "O7": -1.47, "O8": -1.47}, "mean_basin_volumes_Å3": {"Ni": 9.0, "Sb": 8.7, "P": 2.8, "O": 14.8}}, "structure": {"cell": {"a": 8.526, "c": 20.448}, "sites": [["Ni", "3a", 0, 0, 0], ["Ni", "3a", 0, 0, 0.1352], ["Ni", "3a", 0, 0, 0.3568], ["Ni", "3a", 0, 0, 0.4964], ["Ni", "3a", 0, 0, 0.6374], ["Sb", "3a", 0, 0, 0.8542], ["P", "9b", 0.0069, 0.7067, 0.2442], ["P", "9b", 0.0373, 0.3659, 0.4115], ["O", "9b", 0.0054, 0.8297, 0.5696], ["O", "9b", 0.0255, 0.8427, 0.921], ["O", "9b", 0.0173, 0.8097, 0.3062], ["O", "9b", 0.1354, 0.4701, 0.4752], ["O", "9b", 0.1388, 0.6716, 0.8511], ["O", "9b", 0.1655, 0.4482, 0.3535], ["O", "9b", 0.1614, 0.4876, 0.091], ["O", "9b", 0.1779, 0.4673, 0.733]], "relaxed_in": "r²SCAN+U (U = 2.4 eV on Ni)", "starting_structure": "a calculated one from the Alexandria database"}, "ground_state": {"method": "r²SCAN+U", "program": "our DFT code", "energy_above_hull_meV_per_atom": 115, "magnetic_order": "antiferromagnetic", "kind_of_order_is_decided_in_this_method": false}, "notes_on_the_results": {"notes": ["The remaining notes are on the crystal's structure and ground state.", "The magnetic order is undecided, since the lowest states are too close to rank with confidence.", "The ground state's band edges weren't searched for again with spin–orbit coupling, so its gap with that may be too wide."]}, "run_times": {"this_property": ["Our DFT code, r²SCAN+U single point with Bader charges (72 atoms, 108 k-points, spin-polarised): 6.4 min on 16 vCPUs (AMD EPYC)."]}}